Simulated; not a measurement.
{"formula": "Ca4Mn3O3(BO3)3(CO3)", "space_group": "P6_3", "property": "band gap", "method": {"name": "HSE06, without phonons or spin–orbit coupling", "program": "dft", "known_error": "In our tests on 44 magnetic insulators of 3d metals, HSE06 missed the measured gap, mostly an edge of absorption, by 0.7 eV on average, and was usually too wide."}, "notes": ["The least direct gap is taken within one spin.", "Excitations within a partly filled d shell can absorb light far below this gap.", "The remaining notes are on the crystal's structure and ground state.", "r²SCAN+U can choose the wrong magnetic order, or give one to a crystal that really has none."], "structure": {"cell": {"a": 10.61, "c": 5.897}, "sites": [["Ca", "2b", "1/3", "2/3", 0], ["Ca", "6c", 0.132, 0.3017, 0.0039], ["Mn", "6c", 0.0007, 0.5003, 0.7529], ["B", "6c", 0.2175, 0.4482, 0.5029], ["C", "2a", 0, 0, 0.1851], ["O", "6c", 0.0521, 0.1386, 0.6812], ["O", "6c", 0.0835, 0.6848, 0.5006], ["O", "6c", 0.0935, 0.6206, 0.0035], ["O", "6c", 0.1675, 0.4697, 0.2976], ["O", "6c", 0.1711, 0.4737, 0.7083]], "relaxed_in": "r²SCAN+U (U = 1.7 eV on Mn)", "starting_structure": "a calculated one from the Materials Project"}, "values": {"band_gap_eV": 3.34, "gap_type": "indirect", "valence_top_at": "K", "conduction_bottom_at": "H", "least_direct_gap_eV": 3.52, "least_direct_gap_at": "K", "sizes_of_the_largest_moments_within_atomic_spheres_μB": {"Mn": 3.3}}, "ground_state": {"method": "r²SCAN+U", "program": "dft", "energy_above_hull_meV_per_atom": 0, "band_gap_eV": 1.8, "magnetic_order": "ferromagnetic"}, "notes_on_the_results": {"notes": ["Both edges belong to the majority spin."]}, "run_times": {"this_property": ["HSE06 single point with band energies (52 atoms, 16 k-points, bands at 3 k-points, spin-polarised): 2.3 min on 32 vCPUs (AMD EPYC)."]}}